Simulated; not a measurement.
{"formula": "C13H9FN2O4", "space_group": "P2_1", "property": "Bader charges", "method": {"name": "r²SCAN+rVV10, with Bader's analysis of the density", "program": "our DFT code", "known_error": "In our tests on over 100 crystals, our DFT code's and VASP's mean charges of an element differed by 0.01 e in the median, and by about 0.3 e at most, in perchlorates, where our DFT code's match a calculation with all the electrons."}, "notes": ["Sites are numbered by element in the order of the structure's list, and are given only where an element's atoms differ by 0.05 e or more.", "A Bader charge is not an oxidation state: in a salt it's usually smaller, and in an alloy it also counts how the atoms share the space.", "Our own script averages the atoms' charges, and gives any maximum of the density on a bond between two like atoms of a non-metal or metalloid to those atoms.", "The remaining notes are on the crystal's structure and ground state.", "In a crystal of molecules, the gap in r²SCAN+rVV10 was typically 35 to 45% narrower than by G₀W₀ in our tests."], "values": {"mean_charges_e": {"C": 0.52, "H": 0.13, "O": -1.2, "N": -1.27, "F": -0.67}, "charges_of_unlike_sites_e": {"C1": 1.47, "C2": 1.58, "C3": -0.03, "C4": 1.48, "C5": 0.91, "C6": 0.0, "C7": -0.03, "C8": 1.5, "C9": -0.03, "C10": 0.02, "C11": -0.01, "C12": 0.01, "C13": -0.04, "H1": 0.1, "H2": 0.5, "H3": 0.06, "H4": 0.08, "H5": 0.06, "H6": 0.09, "H7": 0.1, "H8": 0.09, "H9": 0.11, "N1": -1.24, "N2": -1.3}, "mean_basin_volumes_Å3": {"C": 8.5, "H": 5.7, "O": 17.6, "N": 12.4, "F": 13.6}}, "structure": {"cell": {"a": 7.002, "b": 5.089, "c": 15.743, "beta": 100.83}, "sites": [["C", "2a", 0.049, 0, 0.1677], ["C", "2a", 0.1, 0.635, 0.3837], ["C", "2a", 0.1206, 0.6719, 0.8612], ["C", "2a", 0.1452, 0.497, 0.7271], ["C", "2a", 0.1623, 0.7188, 0.2979], ["C", "2a", 0.1648, 0.8246, 0.9348], ["C", "2a", 0.2346, 0.6742, 0.7979], ["C", "2a", 0.3058, 0.992, 0.4585], ["C", "2a", 0.3295, 0.9842, 0.9431], ["C", "2a", 0.37, 0.816, 0.3166], ["C", "2a", 0.3878, 0.0455, 0.379], ["C", "2a", 0.3977, 0.8321, 0.8054], ["C", "2a", 0.4439, 0.9888, 0.8793], ["H", "2a", 0.0758, 0.8231, 0.984], ["H", "2a", 0.1174, 0.7567, 0.5091], ["H", "2a", 0.3094, 0.2159, 0.3479], ["H", "2a", 0.3687, 0.1058, 1.0003], ["H", "2a", 0.4136, 0.8707, 0.2562], ["H", "2a", 0.4633, 0.6564, 0.3461], ["H", "2a", 0.4295, 0.6158, 0.1129], ["H", "2a", 0.4854, 0.8362, 0.7557], ["H", "2a", 0.4605, 0.6005, 0.6003], ["O", "2a", 0.0095, 0.4339, 0.388], ["O", "2a", 0.1814, 0.9489, 0.1309], ["O", "2a", 0.2006, 0.4365, 0.6618], ["O", "2a", 0.3511, 0.1151, 0.5252], ["N", "2a", 0.0281, 0.9028, 0.2494], ["N", "2a", 0.1698, 0.7899, 0.4537], ["F", "2a", 0.1554, 0.4912, 0.2479]], "relaxed_in": "r²SCAN+rVV10", "starting_structure": "a measured one from the Crystallography Open Database"}, "ground_state": {"method": "r²SCAN+rVV10", "program": "our DFT code", "energy_above_hull_meV_per_atom": 237, "magnetic_order": "none"}, "run_times": {"this_property": ["Our DFT code, r²SCAN+rVV10 single point with Bader charges (58 atoms, 80 k-points): 52 s on 16 vCPUs (AMD EPYC)."]}}